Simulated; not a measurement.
{"step": "MoOBr4* → MoBr4* + O*", "face": "Mo₃Si(110)", "about": "Part of a network of reactions for the thermal atomic layer deposition of Mo3Si on itself. The slab was cut from the crystal at rev-vdW-DF2's lattice (a = 4.891 Å), and is 6.7 Å thick, with its lowest 44% of atoms held and Si outermost. In rev-vdW-DF2 it had the lowest surface energy of 15 endings of 5 low-index faces that aren't polar, each in its smallest cell, at chemical potentials midway between those of the film's equilibria with its two neighbouring solids. In rev-vdW-DF2's tests of this slab with Cl, CO and an adatom, a finer k-mesh than the energies' moved an energy of adsorption by up to 0.008 eV (0.5%), a wider cell (where the site was the same) by 0.005 eV (0.3%), and more held layers by 0.05 eV (3.1%), where the percentages are of those energies' mean size.", "method": "Plane-wave PAW DFT in our DFT code. rev-vdW-DF2 made the structures and vibrations, from starts that learned potentials proposed, and r²SCAN+rVV10, optB88-vdW and RPBE are single points on those structures. optB88-vdW is close kin to rev-vdW-DF2, so their agreement shows little, and RPBE has no dispersion, so it binds large fragments too weakly. A star marks what is adsorbed. Each fragment is alone in its cell on a clean face, where a film that grows is crowded and rough. Energies are electronic, with no zero-point energy unless they say so. The slab is Mo48Si24, with its lowest 32 atoms held, in a cell of 1.35 nm² by 25 Å, with a dipole correction. Its k-mesh is 2×2 shifted for structures and 3×3 shifted for energies, which are extrapolated from a Gaussian smearing of 0.2 eV. Each energy had a search for lower electronic states. rev-vdW-DF2's also tested for a magnet, and the other methods have spin only where it found one. Wavenumbers are with the slab held still, so by the reduced mass the stretch of a bond to one of its atoms is too low, by up to about half where that atom is much the lighter. Reactants and products are each at their lowest found, and apart, from runs that aren't among those timed here. For a metal complex that any cycle doses, a whole silane, H2, O2, O3 and N2O, that is only among the forms in which it lands from the gas. Free molecules and solids were relaxed in rev-vdW-DF2 too, in cells and meshes of their own, and each method has one cutoff for them and the slab. Atoms count as bonded within 1.22 times the sum of their covalent radii plus 0.1 Å, and hollows of different stacking aren't told apart.", "search": "The learned potential PET-MAD began 18 scans and 40 guesses with the bonds half made, and refined the lowest, which it also tried at 24 other places. Another learned potential climbed from 32 copies of the lowest tops. DFT tried 3 of the lowest paths, and a lower one may exist. Moves between sites and conformers are taken to be faster than the step. One calculator jumped between all these structures, which is the likely cause of any warning on its trajectory's energy.", "known_errors": ["Against 15 barriers of small molecules on Ru, Rh, Ir and NiAl, derived from measurements (three are those of functionals that match molecular beams, one of them RPBE), the mean absolute error was 0.41 eV (46% of the mean size) in rev-vdW-DF2, 0.50 (55%) in r²SCAN+rVV10, 0.35 (39%) in optB88-vdW and 0.16 (18%) in RPBE. On average rev-vdW-DF2 put the 7 from the gas 0.56 eV (77%) too low, the 5 splittings on the surface 0.29 eV (31%) too low and the 3 recombinations 0.28 eV (22%) too high. In rev-vdW-DF2, 29 differences between them of over 0.2 eV (0.87 on average) were 58% off, and 86% had the right sign. So rev-vdW-DF2 missed our pass mark (0.2 eV and 25%, with differences under 50% off and 85% right in sign). RPBE met it. Trends between faces are barely tested. No measured case had a halogen, a precursor or a large ligand, or was on Mo or a silicide.", "In all 26 whole reactions that were checked against tabulated enthalpies (of metal halides, carbonyls and RuO₄), all four methods put the way from the gaseous precursor to the film too far uphill, by a mean 1.6 to 1.9 eV a molecule (47% to 57% of the mean size). Their spread doesn't show this error, and how it's shared among the steps is unknown.", "A random 162 steps were searched again on PET-MAD alone, about three times as hard and from another seed. In rev-vdW-DF2 its top was over 0.1 eV lower (about 14% of a typical barrier) in 24, and that much higher in 11. Only 10 of the lower ones were converged saddles that lead to the products, and those were at most 0.5 eV lower.", "As a test of the program alone, VASP made r²SCAN+rVV10 single points on the same structures for 1099 steps of smaller fragments without spin. Its barriers differed from our DFT code's by a mean 0.004 eV (0.6% of their mean size), and by at most 0.03."], "outcome": "The top is a saddle that was converged on DFT's forces, with a negative curvature along its mode. DFT relaxations from its two sides gave the structures before and after it. Those could stop at 0.05 eV/Å, so either may be a shelf and no true minimum.", "top_above_the_reactants_eV": {"rev-vdW-DF2": 0.49, "r²SCAN+rVV10": 0.47, "optB88-vdW": 0.48, "RPBE": 0.47, "range": "0.02 eV, 4% of their mean size (0.02 eV without RPBE)"}, "top_above_the_free_molecule_eV": {"rev-vdW-DF2": -3.31, "r²SCAN+rVV10": -3.53, "optB88-vdW": -3.32, "RPBE": -1.41, "range": "2.12 eV, 73% of their mean size (0.22 eV without RPBE)", "signs": "agree"}, "reaction_energy_eV": {"rev-vdW-DF2": -0.25, "r²SCAN+rVV10": -0.19, "optB88-vdW": -0.24, "RPBE": -0.2, "range": "0.06 eV, 27% of their mean size (0.06 eV without RPBE)", "signs": "agree"}, "rates": {"about": "By transition-state theory, at kT/h over the highest in free energy of the top and the two sides, with no tunnelling, diffusion or count of equivalent paths. Where two fragments meet, a constant is per site, and is to be multiplied by both coverages. The adsorbate's atoms vibrate harmonically on a rigid slab, with imaginary modes and those under 50 cm⁻¹ raised to that, which understates the entropy of what is loosely bound.", "°C": [200, 300, 400], "forward": {"rev-vdW-DF2_zero_point_change_to_the_top_eV": -0.01, "rev-vdW-DF2_prefactor_over_the_top_at_300_°C_per_s": "6.0e+12", "log10_rate_constant_per_s": {"rev-vdW-DF2": [7.7, 8.6, 9.2], "r²SCAN+rVV10": [7.9, 8.8, 9.4], "optB88-vdW": [7.8, 8.7, 9.3], "RPBE": [7.9, 8.8, 9.4], "range": [0.2, 0.2, 0.2], "range_without_RPBE": [0.2, 0.2, 0.2]}}, "backward": {"rev-vdW-DF2_zero_point_change_to_the_top_eV": -0.01, "rev-vdW-DF2_prefactor_over_the_top_at_300_°C_per_s": "5.1e+12", "log10_rate_constant_per_s": {"rev-vdW-DF2": [4.9, 6.3, 7.3], "r²SCAN+rVV10": [5.7, 7.0, 7.8], "optB88-vdW": [5.1, 6.5, 7.4], "RPBE": [5.7, 6.9, 7.8], "range": [0.8, 0.7, 0.5], "range_without_RPBE": [0.8, 0.7, 0.5]}}, "from_the_gas": {"about": "Of an ideal gas that is trapped at every collision, and then either leaves or takes this step, on 15 sites a nm².", "collisions_per_site_and_s_at_10_Pa": [3900.0, 3500.0, 3300.0], "log10_chance_per_collision": {"rev-vdW-DF2": [0.0, 0.0, 0.0], "r²SCAN+rVV10": [0.0, 0.0, 0.0], "optB88-vdW": [0.0, 0.0, 0.0], "RPBE": [0.0, 0.0, 0.0], "range": [0.0, 0.0, 0.0], "range_without_RPBE": [0.0, 0.0, 0.0]}}}, "in_rev-vdW-DF2": {"apart": {"MoOBr4*": "Mo to 2 Mo and 1 Si; Br to 1 Mo (×2); Br to 1 Si; O to 1 Mo and 1 Si", "MoBr4*": "Mo to 3 Mo and 1 Si; Br to 1 Mo (×2); Br to 1 Si (×2)", "O*": "O to 2 Mo and 1 Si"}, "along_the_path": {"before": {"eV_against_the_top_on_the_structures_mesh": -0.52, "parting_Mo1–O6_Å": 2.12, "bonded": "Mo to 2 Mo and 1 Si; Br to 1 Mo (×2); Br to 1 Si; O to 1 Mo and 1 Si"}, "top": {"eV_against_the_top_on_the_structures_mesh": 0.0, "parting_Mo1–O6_Å": 2.77, "bonded": "Mo to 2 Mo and 2 Si; Br to 1 Mo (×2); Br to 1 Si; O to 2 Mo and 1 Si"}, "after": {"eV_against_the_top_on_the_structures_mesh": -0.12, "parting_Mo1–O6_Å": 3.21, "bonded": "Mo to 2 Mo and 2 Si; Br to 1 Mo and 1 Si; Br to 1 Si; Br to 1 Mo; O to 2 Mo and 1 Si"}}, "at_the_top": {"bonds_to_the_slab_Å": {"Mo1–Mo(s)": [2.5, 3.23], "Mo1–Si(s)": [2.6, 3.07], "Br3–Mo(s)": [2.64], "Br4–Si(s)": [2.37], "Br5–Mo(s)": [2.73], "O6–Si(s)": [1.67], "O6–Mo(s)": [2.12, 2.54]}, "own_bonds_Å": {"Mo1–Br2": 2.51, "Mo1–Br3": 2.7, "Mo1–Br4": 2.76, "Mo1–Br5": 2.54}, "bader_charge_e": -2.19, "bader_charges_e": {"Mo1": 0.99, "Br2": -0.45, "Br3": -0.42, "Br4": -0.52, "Br5": -0.42, "O6": -1.36}, "work_function_eV": {"clean": 4.7, "with_it": 5.35}, "d_band_centre_of_the_bonded_atoms_when_clean_eV": -0.31, "largest_move_of_a_slab_atom_Å": 0.2, "wavenumbers_cm-1": "130i 29 38 51 60 90 102 103 106 125 142 152 164 179 226 262 382 620", "structure_Å": "Mo1 0.00 0.00 1.76; Br2 -0.13 1.25 3.93; Br3 -2.65 0.41 2.08; Br4 2.66 0.29 2.41; Br5 0.56 -2.45 2.18; O6 -0.18 2.55 0.69; Mo(s) 0.97 -2.10 -0.49; Mo(s) 0.18 0.89 -0.57; Si(s) -1.40 -1.28 -0.02; Si(s) 2.56 0.06 0.06; Mo(s) -3.07 0.65 -0.52; Mo(s) 0.57 3.63 -1.48; Si(s) -1.64 2.99 0.02"}}, "notes": ["No barrier was sought between the gas and its adsorbed state."], "run_times": ["a search for a fragment's poses with the learned potential PET-MAD (78 atoms): 873 s on 16 vCPUs (AMD EPYC).", "a search for a step's saddles with the learned potential PET-MAD (78 atoms): 1,425 s on 16 vCPUs (AMD EPYC).", "rev-vdW-DF2 search for a saddle and its ends in our DFT code, with the learned potential PET-MAD choosing the steps, 2 runs (78 atoms): 555 to 1,014 s each on 16 vCPUs (AMD EPYC).", "rev-vdW-DF2 relaxation of a slab in our DFT code (72 atoms): 31 s on 16 vCPUs (AMD EPYC).", "rev-vdW-DF2 single point on a slab in our DFT code, with a search for lower electronic states, 3 runs (72 to 78 atoms): 15 to 397 s each on 16 vCPUs (AMD EPYC).", "r²SCAN+rVV10 single point on a slab in our DFT code, with a search for lower electronic states, 2 runs (72 to 78 atoms): 108 to 272 s each on 16 vCPUs (AMD EPYC).", "optB88-vdW single point on a slab in our DFT code, with a search for lower electronic states, 2 runs (72 to 78 atoms): 43 to 85 s each on 16 vCPUs (AMD EPYC).", "RPBE single point on a slab in our DFT code, with a search for lower electronic states, 2 runs (72 to 78 atoms): 35 to 70 s each on 16 vCPUs (AMD EPYC).", "searches for saddles and their ends with a learned potential, and not DFT (78 atoms): 6 s on one shared H100.", "rev-vdW-DF2 force constants of an adsorbate by finite differences in our DFT code (78 atoms): 879 s on 16 vCPUs (AMD EPYC)."]}